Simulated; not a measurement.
{"formula": "ZrTi2Pt9", "space_group": "P4/mmm", "property": "Bader charges", "method": {"name": "r²SCAN, with Bader's analysis of the density", "program": "our DFT code", "known_error": "In our tests on over 100 crystals, our DFT code's and VASP's mean charges of an element differed by 0.01 e in the median, and by about 0.3 e at most, in perchlorates, where our DFT code's match a calculation with all the electrons."}, "notes": ["Sites are numbered by element in the order of the structure's list, and are given only where an element's atoms differ by 0.05 e or more.", "A Bader charge is not an oxidation state: in a salt it's usually smaller, and in an alloy it also counts how the atoms share the space.", "Our own script averages the atoms' charges, and gives any maximum of the density on a bond between two like atoms of a non-metal or metalloid to those atoms.", "Electrons between the atoms, as in an electride, count as an atom's unless the density has a maximum there.", "The values leave out spin–orbit coupling."], "structure": {"cell": {"a": 3.956, "c": 11.864}, "sites": [["Zr", "1a", 0, 0, 0], ["Ti", "2g", 0, 0, 0.3361], ["Pt", "1c", 0.5, 0.5, 0], ["Pt", "2e", 0, 0.5, 0.5], ["Pt", "2h", 0.5, 0.5, 0.3363], ["Pt", "4i", 0, 0.5, 0.1728]], "relaxed_in": "r²SCAN", "starting_structure": "a calculated one from the Alexandria database"}, "values": {"mean_charges_e": {"Zr": 1.96, "Ti": 1.7, "Pt": -0.6}, "charges_of_unlike_sites_e": {"Pt1": -0.68, "Pt2": -0.58, "Pt3": -0.55, "Pt4": -0.61}, "mean_basin_volumes_Å3": {"Zr": 11.3, "Ti": 8.9, "Pt": 17.4}}, "ground_state": {"method": "r²SCAN", "program": "our DFT code", "energy_above_hull_meV_per_atom": 12, "magnetic_order": "none"}, "run_times": {"this_property": ["Our DFT code, r²SCAN single point with Bader charges (12 atoms, 486 k-points): 46 s on 4 vCPUs (Intel Xeon)."]}}